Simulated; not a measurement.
{"fragment": "SiHBr3", "formula": "SiHBr3", "face": "C49-TiSi₂(021)", "about": "Part of a network of reactions for the thermal atomic layer deposition of TiSi2 on itself. The slab was cut from the crystal at rev-vdW-DF2's lattice (a = 3.537, b = 13.585, c = 3.572 Å), and is 8.6 Å thick, with its lowest 56% of atoms held and Si outermost. In rev-vdW-DF2 it had the lowest surface energy, by only 0.1%, of 34 endings of 9 low-index faces that aren't polar, each in its smallest cell, at chemical potentials midway between those of the film's equilibria with its two neighbouring solids. In rev-vdW-DF2's tests of this slab with Cl, CO and an adatom, a finer k-mesh than the energies' moved an energy of adsorption by up to 0.010 eV (0.7%), a wider cell (where the site was the same) by 0.01 eV (0.8%), and more held layers by 0.04 eV (3.3%), where the percentages are of those energies' mean size. By rev-vdW-DF2's static energies this ending would take up more Si even at the film's Si-poor limit, so a lone fragment here binds to a face that would probably be partly covered. The solid TiSi2 of a cycle's reactions is the usual form, against which this one's static energy is -0.015 eV an atom in rev-vdW-DF2. The film is taken to be this form of the crystal, though it may grow in another, or be amorphous.", "method": "Plane-wave PAW DFT. rev-vdW-DF2 made the structures and vibrations, from starts that learned potentials proposed, and r²SCAN+rVV10, optB88-vdW and RPBE are single points on those structures. optB88-vdW is close kin to rev-vdW-DF2, so their agreement shows little, and RPBE has no dispersion, so it binds large fragments too weakly. A star marks what is adsorbed. Each fragment is alone in its cell on a clean face, where a film that grows is crowded and rough. Energies are electronic, with no zero-point energy unless they say so. The slab is Ti30Si60, with its lowest 50 atoms held, in a cell of 1.36 nm² by 27.5 Å, with a dipole correction. Its k-mesh is 2×2 shifted for structures and 3×3 for energies, which are extrapolated from a Gaussian smearing of 0.2 eV. Each energy had a search for lower electronic states. rev-vdW-DF2's also tested for a magnet, and the other methods have spin only where it found one. Free molecules and solids were relaxed in rev-vdW-DF2 too, in cells and meshes of their own, and each method has one cutoff for them and the slab. Atoms count as bonded within 1.22 times the sum of their covalent radii plus 0.1 Å, and hollows of different stacking aren't told apart. Wavenumbers are with the slab held still, so by the reduced mass the stretch of a bond to one of its atoms is too low, by up to about half where that atom is much the lighter.", "search": "The learned potential PET-MAD relaxed 112 starts, which were made by bringing the free molecule down onto the face, so a form that lies behind a barrier isn't among them. It then tried 64 changes to the lowest. Another learned potential relaxed 144 more starts. DFT relaxed 5 of the proposed structures.", "known_errors": ["Against 9 binding energies of H, O and small molecules on Ru, Rh and Ir, derived from measurements, the mean absolute error was 0.33 eV (29% of the mean size) in rev-vdW-DF2, 0.49 (43%) in r²SCAN+rVV10, 0.33 (29%) in optB88-vdW and 0.29 (25%) in RPBE. In rev-vdW-DF2, all of them were too strong. RPBE's error is mostly that of NH₃ and two alkanes, which it binds too weakly or not at all. In rev-vdW-DF2, 7 differences between them of over 0.2 eV (0.61 on average) were 25% off, and 100% had the right sign. So rev-vdW-DF2 missed our pass mark (0.2 eV and 25%, with differences under 50% off and 85% right in sign). Trends between faces are barely tested. No measured case had a halogen, a precursor or a large ligand, or was on Mo or a compound.", "A random 75 early fragments were searched again, about three times as hard and from another seed. In rev-vdW-DF2 that found a state over 0.1 eV lower (3% of a mean formation energy) in 6 of them, by at most 0.8 eV. The larger ones among them had had about 50 to 65 starts on PET-MAD, where later ones have 112."], "adsorption_energy_eV": {"reaction": "SiHBr3(g) → SiHBr3*", "rev-vdW-DF2": -0.42, "r²SCAN+rVV10": -0.43, "optB88-vdW": -0.54, "RPBE": 0.23, "range": "0.77 eV, 190% of their mean size (0.12 eV without RPBE)", "signs": "differ, but only by RPBE's"}, "formation_energy_eV": {"reaction": "3 HBr(g) + SiH4(g) → SiHBr3* + 3 H2(g)", "rev-vdW-DF2": -2.72, "r²SCAN+rVV10": -2.83, "optB88-vdW": -2.9, "RPBE": -1.83, "range": "1.07 eV, 42% of their mean size (0.18 eV without RPBE)", "signs": "agree"}, "desorption": {"about": "Whole, by detailed balance with an ideal gas, assuming that every collision sticks with no barrier, on 15 sites a nm². It may react sooner. The adsorbate's atoms vibrate harmonically on a rigid slab, with imaginary modes and those under 50 cm⁻¹ raised to that, which understates the entropy of what is loosely bound.", "°C": [200, 300, 400], "rev-vdW-DF2_zero_point_change_on_adsorbing_eV": 0.02, "free_energy_of_adsorption_at_10_Pa_eV": {"rev-vdW-DF2": [0.87, 1.12, 1.37], "r²SCAN+rVV10": [0.86, 1.11, 1.37], "optB88-vdW": [0.75, 1.0, 1.25]}, "log10_rate_constant_per_s": {"rev-vdW-DF2": [12.9, 13.5, 13.9], "r²SCAN+rVV10": [12.9, 13.5, 13.8], "optB88-vdW": [11.7, 12.5, 13.0], "range": [1.2, 1.0, 0.9]}, "unbound_at_this_structure_or_too_weakly_bound_for_a_rate_in": ["RPBE"]}, "in_rev-vdW-DF2": {"bonded": "no bond to the slab", "bonds_to_the_slab_Å": "none, and the nearest contact is 3.80 Å", "own_bonds_Å": {"Br1–Si2": 2.21, "Si2–H3": 1.48, "Si2–Br4": 2.22, "Si2–Br5": 2.22}, "bader_charge_e": -0.04, "bader_charges_e": {"Br1": -0.66, "Si2": 2.54, "H3": -0.61, "Br4": -0.66, "Br5": -0.66}, "work_function_eV": {"clean": 4.95, "with_it": 4.72}, "largest_move_of_a_slab_atom_Å": 0.01, "wavenumbers_cm-1": "6 7 12 25 27 29 100 100 155 339 441 449 728 733 2210", "structure_Å": "Br1 0.00 0.00 3.21; Si2 -0.45 -2.04 3.93; H3 -0.46 -2.05 5.41; Br4 1.09 -3.47 3.21; Br5 -2.45 -2.68 3.20"}, "run_times": ["a search for a fragment's poses with the learned potential PET-MAD (95 atoms): 551 s on 16 vCPUs (AMD EPYC).", "relaxations with a learned potential, and not DFT (95 atoms): 14 s on one shared H100.", "rev-vdW-DF2 relaxation of a slab, 6 runs (90 to 95 atoms): 52 to 354 s each on 16 vCPUs (AMD EPYC, Intel Xeon).", "rev-vdW-DF2 single point on a slab, with a search for lower electronic states, 3 runs (90 to 95 atoms): 22 to 361 s each on 16 vCPUs (AMD EPYC).", "r²SCAN+rVV10 single point on a slab, with a search for lower electronic states, 2 runs (90 to 95 atoms): 124 to 145 s each on 16 vCPUs (AMD EPYC).", "optB88-vdW single point on a slab, with a search for lower electronic states, 2 runs (90 to 95 atoms): 57 to 68 s each on 16 vCPUs (AMD EPYC, Intel Xeon).", "RPBE single point on a slab, with a search for lower electronic states, 2 runs (90 to 95 atoms): 38 to 39 s each on 16 vCPUs (AMD EPYC).", "rev-vdW-DF2 force constants of an adsorbate by finite differences in the DFT code (95 atoms): 678 s on 16 vCPUs (AMD EPYC)."]}